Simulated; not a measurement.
{"series": "Core levels after adsorption of single atoms on amorphous HfO₂ with 6.7 OH per nm²", "what_changes": "the element", "about": "These values are gathered from the members' own records, and the series may have further members that aren't given here. A pair of members is compared in the methods that have both. The methods disagree on it if two put it in opposite orders, each by more than any stated margin, and it's otherwise too close to tell if one is within that margin. Signs are counted likewise. A percentage is null where the mean size is within the margin. Agreement between methods doesn't show that they're right.", "quantities": [{"quantity": "shift from the substrate's own line, of a surface atom that the species has changed, in eV", "methods_and_checks": ["Plane-wave PAW DFT in VASP 6.6.1, as the difference of total energies with and without a core hole, corrected on a surface for the hole's periodic images. Each functional takes the same structure, which r²SCAN+rVV10 in our DFT code relaxed, mostly from a learned potential's proposal. Each element's binding energies are tied to one measured line, so the functionals' agreement on their size shows little, and it's their changes between members that test them. The runs have a frozen core, and on our test molecules r²SCAN's 2p shifts of Al, Si, P and S were on average 6 to 7% larger than all-electron PySCF's, by up to 0.6 eV, and some metals' were off by as large a share or more. A small shift whose initial- and final-state parts nearly cancel can be off by a larger one. A member with unlike atoms of an element gives the sort that its note names. Unless the quantity names an element, that atom can be of another element from one member to the next, as the one that binds comes first. Outside metals each face has its own zero, its vacuum level, so a change of binding energy between faces includes that of their potentials, and spectra wouldn't show it as it stands. Members can differ in their site and coverage, and their own records have the known errors."], "members": [{"member": "O", "note": "4f7/2 of surface Hf bonded to 6 O, and to O of the species; its sort is unchecked against measurements", "r²SCAN": 0.23, "HSE06": 0.27, "PBEsol": 0.2}, {"member": "S", "note": "1s of surface O bonded to 2 Hf, and to S of the species; its sort is unchecked against measurements", "r²SCAN": 1.72, "HSE06": 1.68, "PBEsol": 1.64}], "agreement": {"margin": 0.1, "all methods": {"on_each_member's_sign": {"agree": 2, "disagree": 0}, "on_each_pair's_order": {"agree": 1, "disagree": 0}}, "HSE06 against r²SCAN": {"on_each_member's_sign": {"agree": 2, "disagree": 0}, "on_each_pair's_order": {"agree": 1, "disagree": 0}, "mean_difference": 0.0, "mean_absolute_difference_as_percent_of_the_mean_size": 4.1, "mean_absolute_difference_in_changes_between_members_as_percent_of_their_mean_size": 5.4}, "PBEsol against r²SCAN": {"on_each_member's_sign": {"agree": 2, "disagree": 0}, "on_each_pair's_order": {"agree": 1, "disagree": 0}, "mean_difference": -0.055, "mean_absolute_difference_as_percent_of_the_mean_size": 5.6, "mean_absolute_difference_in_changes_between_members_as_percent_of_their_mean_size": 3.4}}}]}